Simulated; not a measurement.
{"formula": "Pd2Al", "space_group": "Pnma", "property": "shifts of the vibrations at Γ with pressure", "method": {"name": "harmonic modes at Γ, from force constants by perturbation theory in r²SCAN, in cells with 2% less and more volume, with the shape and atoms relaxed", "program": "The DFT code, with our own scripts for the modes and their slopes", "known_error": "In our only test on a metal, Sb, the slope was nearly twice the measured one, while in 14 insulators without moments, half of 62 measured slopes, all under 10 cm⁻¹ per GPa, were met within 0.4."}, "notes": ["A Grüneisen parameter is −d ln ν/d ln V, and a slope is that times the frequency over the bulk modulus, both at zero pressure and 0 K.", "In our tests, two codes' Grüneisen parameters differed by up to 0.15 for lines above 170 cm⁻¹, and mostly by up to 0.4 for those from 90 to 150, and none under 90 was compared. For a line near 90 cm⁻¹ that pressure softens fast, they were −5.9 and −4.4.", "In our tests on 20 non-magnetic metals in r²SCAN, 1.5 times the k-points along each axis changed the highest line's Grüneisen parameter by 3% or less in 18, and by 10 and 14% in the other two.", "The k-points can move a metal's low modes far: in our tests a denser mesh raised one by half in one metal, and made a large imaginary one real in another."], "caution": "Some of these results are doubtful; see the notes after them.", "values": {"highest_mode_slope_cm-1_per_GPa": 3.4, "highest_mode_gruneisen_parameter": 1.88, "least_gruneisen_parameter_of_modes_from_50_cm-1": 1.5, "modes": [{"frequency_cm-1": 80, "symmetry": "Ag", "allowed_in": "Raman", "gruneisen_parameter": 1.8, "slope_cm-1_per_GPa": 0.8, "kinetic_energy_and_motion": "Pd 95%"}, {"frequency_cm-1": 88, "symmetry": "B1u", "allowed_in": "infrared", "gruneisen_parameter": 1.5, "slope_cm-1_per_GPa": 0.8, "kinetic_energy_and_motion": "Pd 86%"}, {"frequency_cm-1": 93, "symmetry": "Au", "allowed_in": "neither Raman nor infrared", "gruneisen_parameter": 2.7, "slope_cm-1_per_GPa": 1.5, "kinetic_energy_and_motion": "Pd 91%"}, {"frequency_cm-1": 97, "symmetry": "Ag", "allowed_in": "Raman", "gruneisen_parameter": 2.1, "slope_cm-1_per_GPa": 1.2, "kinetic_energy_and_motion": "Pd 78%, Al 22%"}, {"frequency_cm-1": 108, "symmetry": "B1g", "allowed_in": "Raman", "gruneisen_parameter": 2.1, "slope_cm-1_per_GPa": 1.3, "kinetic_energy_and_motion": "Pd 99%"}, {"frequency_cm-1": 108, "symmetry": "B3u", "allowed_in": "infrared", "gruneisen_parameter": 2.0, "slope_cm-1_per_GPa": 1.2, "kinetic_energy_and_motion": "Pd 95%"}, {"frequency_cm-1": 112, "symmetry": "B2g", "allowed_in": "Raman", "gruneisen_parameter": 2.0, "slope_cm-1_per_GPa": 1.3, "kinetic_energy_and_motion": "Pd 84%, Al 16%"}, {"frequency_cm-1": 117, "symmetry": "Ag", "allowed_in": "Raman", "gruneisen_parameter": 2.3, "slope_cm-1_per_GPa": 1.5, "kinetic_energy_and_motion": "Pd 97%"}, {"frequency_cm-1": 119, "symmetry": "B3g", "allowed_in": "Raman", "gruneisen_parameter": 2.4, "slope_cm-1_per_GPa": 1.7, "kinetic_energy_and_motion": "Pd 94%"}, {"frequency_cm-1": 128, "symmetry": "B2g", "allowed_in": "Raman", "gruneisen_parameter": 1.7, "slope_cm-1_per_GPa": 1.3, "kinetic_energy_and_motion": "Pd 93%"}, {"frequency_cm-1": 142, "symmetry": "B3u", "allowed_in": "infrared", "gruneisen_parameter": 1.9, "slope_cm-1_per_GPa": 1.6, "kinetic_energy_and_motion": "Pd 98%"}, {"frequency_cm-1": 145, "symmetry": "Au", "allowed_in": "neither Raman nor infrared", "gruneisen_parameter": 2.3, "slope_cm-1_per_GPa": 1.9, "kinetic_energy_and_motion": "Pd 100%"}, {"frequency_cm-1": 151, "symmetry": "B3g", "allowed_in": "Raman", "gruneisen_parameter": 2.1, "slope_cm-1_per_GPa": 1.9, "kinetic_energy_and_motion": "Pd 94%"}, {"frequency_cm-1": 152, "symmetry": "B2g", "allowed_in": "Raman", "gruneisen_parameter": 2.4, "slope_cm-1_per_GPa": 2.1, "kinetic_energy_and_motion": "Pd 100%"}, {"frequency_cm-1": 152, "symmetry": "B1g", "allowed_in": "Raman", "gruneisen_parameter": 1.9, "slope_cm-1_per_GPa": 1.7, "kinetic_energy_and_motion": "Pd 78%, Al 22%"}, {"frequency_cm-1": 155, "symmetry": "B3u", "allowed_in": "infrared", "gruneisen_parameter": 2.4, "slope_cm-1_per_GPa": 2.1, "kinetic_energy_and_motion": "Pd 92%"}, {"frequency_cm-1": 159, "symmetry": "Ag", "allowed_in": "Raman", "gruneisen_parameter": 2.0, "slope_cm-1_per_GPa": 1.8, "kinetic_energy_and_motion": "Pd 83%, Al 17%"}, {"frequency_cm-1": 173, "symmetry": "B1u", "allowed_in": "infrared", "gruneisen_parameter": 2.7, "slope_cm-1_per_GPa": 2.7, "kinetic_energy_and_motion": "Pd 99%"}, {"frequency_cm-1": 174, "symmetry": "B2u", "allowed_in": "infrared", "gruneisen_parameter": 2.4, "slope_cm-1_per_GPa": 2.4, "kinetic_energy_and_motion": "Pd 100%"}, {"frequency_cm-1": 203, "symmetry": "B2g", "allowed_in": "Raman", "gruneisen_parameter": 2.56, "slope_cm-1_per_GPa": 3.0, "kinetic_energy_and_motion": "Pd 91%"}, {"frequency_cm-1": 205, "symmetry": "B1u", "allowed_in": "infrared", "gruneisen_parameter": 2.79, "slope_cm-1_per_GPa": 3.3, "kinetic_energy_and_motion": "Pd 96%"}, {"frequency_cm-1": 211, "symmetry": "B3u", "allowed_in": "infrared", "gruneisen_parameter": 2.43, "slope_cm-1_per_GPa": 3.0, "kinetic_energy_and_motion": "Al 80%, Pd 20%"}, {"frequency_cm-1": 217, "symmetry": "B1u", "allowed_in": "infrared", "gruneisen_parameter": 2.32, "slope_cm-1_per_GPa": 2.9, "kinetic_energy_and_motion": "Al 83%, Pd 17%"}, {"frequency_cm-1": 232, "symmetry": "Ag", "allowed_in": "Raman", "gruneisen_parameter": 2.6, "slope_cm-1_per_GPa": 3.5, "kinetic_energy_and_motion": "Al 65%, Pd 35%"}, {"frequency_cm-1": 241, "symmetry": "B2g", "allowed_in": "Raman", "gruneisen_parameter": 2.4, "slope_cm-1_per_GPa": 3.4, "kinetic_energy_and_motion": "Al 75%, Pd 25%"}, {"frequency_cm-1": 292, "symmetry": "B2u", "allowed_in": "infrared", "gruneisen_parameter": 1.94, "slope_cm-1_per_GPa": 3.3, "kinetic_energy_and_motion": "Al 89%"}, {"frequency_cm-1": 293, "symmetry": "Ag", "allowed_in": "Raman", "gruneisen_parameter": 2.0, "slope_cm-1_per_GPa": 3.4, "kinetic_energy_and_motion": "Al 88%"}, {"frequency_cm-1": 296, "symmetry": "B1u", "allowed_in": "infrared", "gruneisen_parameter": 1.99, "slope_cm-1_per_GPa": 3.4, "kinetic_energy_and_motion": "Al 87%"}, {"frequency_cm-1": 299, "symmetry": "B1g", "allowed_in": "Raman", "gruneisen_parameter": 2.16, "slope_cm-1_per_GPa": 3.7, "kinetic_energy_and_motion": "Al 77%, Pd 23%"}, {"frequency_cm-1": 300, "symmetry": "Au", "allowed_in": "neither Raman nor infrared", "gruneisen_parameter": 1.85, "slope_cm-1_per_GPa": 3.2, "kinetic_energy_and_motion": "Al 91%"}, {"frequency_cm-1": 300, "symmetry": "B2g", "allowed_in": "Raman", "gruneisen_parameter": 1.85, "slope_cm-1_per_GPa": 3.2, "kinetic_energy_and_motion": "Al 93%"}, {"frequency_cm-1": 306, "symmetry": "B3g", "allowed_in": "Raman", "gruneisen_parameter": 1.91, "slope_cm-1_per_GPa": 3.4, "kinetic_energy_and_motion": "Al 88%"}, {"frequency_cm-1": 310, "symmetry": "B3u", "allowed_in": "infrared", "gruneisen_parameter": 1.88, "slope_cm-1_per_GPa": 3.4, "kinetic_energy_and_motion": "Al 94%"}], "bulk_modulus_GPa": 173, "percent_change_of_axes_for_1_percent_of_volume": {"a": 0.42, "b": 0.24, "c": 0.34}}, "structure": {"cell": {"a": 5.422, "b": 4.068, "c": 7.8}, "sites": [["Pd", "4c", 0.0425, 0.25, 0.2114], ["Pd", "4c", 0.1647, 0.25, 0.5667], ["Al", "4c", 0.1949, 0.25, 0.8951]], "relaxed_in": "r²SCAN", "starting_structure": "a calculated one from the Materials Project"}, "ground_state": {"method": "r²SCAN", "program": "dft", "energy_above_hull_meV_per_atom": 0, "magnetic_order": "none"}, "notes_on_the_results": {"notes": ["If it's really a metal, free electrons largely hide the infrared lines.", "A separate calculation of its harmonic spectrum, by frozen waves, found no imaginary mode at its own wavevectors.", "The remaining notes are on the crystal's structure and ground state.", "Learned potentials relaxed some other structures of this formula and put them higher, and DFT didn't calculate them, so one may still be lower."]}, "run_times": {"this_property": ["r²SCAN relaxation in a fixed cell, 8 runs (12 atoms, 504 k-points): from 12 s (1 step) to 22 s (4 steps) on 16 vCPUs (AMD EPYC), summing to 2.3 min.", "r²SCAN DFPT Γ-point phonons with their ground state, 3 runs (12 atoms, 504 k-points): 17 to 21 min each on 16 vCPUs (AMD EPYC), summing to 56 min.", "Together these used 16 vCPU-hours."]}}